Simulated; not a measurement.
{"formula": "Sc10As3P3", "space_group": "P-62m", "property": "magnetic ground state among collinear orders", "method": {"name": "r²SCAN", "program": "dft", "known_error": "On metals with no moment on V to Ni or in an f shell in our tests, it told rightly whether a magnet has a net moment or is an antiferromagnet in 4 of 7, gave moments to 7 of 18 that have no magnetic order, and made weak magnets' moments several times too large. Its competing phases and elements may have used any of our builds. Put on one zero, their energies agreed within 0.13 meV per atom in nine of ten, but about one magnetic run in fifty ended in another state."}, "notes": ["The moments are spins alone, and a site's is that within a sphere whose radius is about 0.4 of its atom's shortest bond.", "A label such as Sc3 counts that element's sites, in the structure's order."], "caution": "Some of these results are doubtful; see the notes after them.", "structure": {"cell": {"a": 7.829, "c": 5.628}, "sites": [["Sc", "3f", 0.2504, 0, 0], ["Sc", "3g", 0.7493, 0, 0.5], ["Sc", "4h", "1/3", "2/3", 0.2545], ["As", "3f", 0.614, 0, 0], ["P", "3g", 0.3823, 0, 0.5]], "relaxed_in": "r²SCAN", "starting_structure": "a calculated one from the Alexandria database"}, "values": {"magnetic_order": "antiferromagnetic", "kind_of_order_is_decided_in_this_method": false, "net_moment_μB_per_formula_unit": 0.0, "site_moments_μB": {"Sc3": [0.23, -0.23]}, "list_of_orders": [{"order": "the ground state's order (spins opposed in all of the Sc3–Sc3 pairs at 4.52 Å)", "energy_meV_per_magnetic_atom": -3.1}, {"order": "parallel spins", "energy_meV_per_magnetic_atom": 0}, {"order": "spins opposed in 1/3 of the Sc3–Sc3 pairs at 4.52 Å", "energy_meV_per_magnetic_atom": 0.5}, {"order": "spins opposed in 2/3 of the Sc3–Sc3 pairs at 4.52 Å", "energy_meV_per_magnetic_atom": 0.6}]}, "ground_state": {"method": "r²SCAN", "program": "dft", "energy_above_hull_meV_per_atom": 22}, "notes_on_the_results": {"notes": ["By their coarse meshes of k-points, the list's energies can be several meV off.", "The magnetic order is undecided, since the lowest states are too close to rank with confidence. One of them has a net moment of 2.1 μB per formula unit, and the values are for another. Spins are parallel out to 2.86 Å, and opposed in all of the Sc3–Sc3 pairs at 4.52 Å and in all at 5.30 Å. The spins form alternating (100) layers, 2.3 to 4.5 Å apart. DFT often gives a metal weak moments that the real one lacks, so this one's may not be real.", "This is the lowest state found from 18 collinear starts. The list's distances and energies, per magnetic atom, are from rougher runs with fewer k-points, on the structure relaxed from parallel spins. With the two compared states relaxed and with the full k-points, this state lies 1.2 meV per magnetic atom below parallel spins. The list leaves out the state without moments, which lies at +15.5. The atoms that count as magnetic here are 2/5 of the Sc."]}}